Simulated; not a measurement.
{"formula": "GdCuPb", "space_group": "P6_3mc", "property": "altermagnetism and spin splitting", "method": {"name": "r²SCAN", "program": "dft", "known_error": "Its classing of a given order agreed with a second analysis for all 137 antiferromagnets in our tests, so it is as sure as the calculated order and structure."}, "notes": ["These values belong to the calculated collinear order, which may well not be the real one, and another order would have others.", "The values leave out spin–orbit coupling.", "The remaining notes are on the crystal's structure and ground state.", "r²SCAN can choose the wrong magnetic order in a metal."], "caution": "The crystal's structure or ground state is in some doubt; see the notes after the results.", "values": {"is_altermagnet": false, "largest_spin_moment_within_a_sphere_μB": 7.12, "best_other_order_less_best_altermagnet_meV_per_magnetic_atom": -19}, "structure": {"cell": {"a": 4.608, "c": 7.45}, "sites": [["Gd", "2a", 0, 0, 0], ["Cu", "2b", "1/3", "2/3", 0.1755], ["Pb", "2b", "1/3", "2/3", 0.7694]], "relaxed_in": "r²SCAN", "starting_structure": "a calculated one from the Open Quantum Materials Database"}, "ground_state": {"method": "r²SCAN", "program": "dft", "energy_above_hull_meV_per_atom": 19, "magnetic_order": "antiferromagnetic"}, "notes_on_the_results": {"notes": ["In the calculated order, spins are parallel out to 3.73 Å, and opposed in 2/3 of the Gd–Gd pairs at 4.61 Å and in 2/3 at 5.93 Å. The real crystal's pattern can be another.", "It isn't an altermagnet, since a translation takes one spin's atoms to the other's, which makes the two spins' bands the same at every k-point. Of the orders that were searched, the best altermagnet lies 19 meV per Gd higher. That compares the best order of each sort on the structure and k-points of the search's rougher runs, and so leaves out what each gains by relaxing.", "The remaining notes are on the crystal's structure and ground state.", "The crystal lies 19 meV per atom above another structure of this formula, one built by analogy with a form of GdAuPb, in space group F-43m.", "A non-collinear magnetic order, of which none was calculated, is likely to be lower."]}}